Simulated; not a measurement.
{"formula": "RbYS2", "space_group": "R-3m", "property": "infrared spectrum", "method": {"name": "r²SCAN+rVV10, from the harmonic vibrations at Γ and the Born charges, with the response to a field in r²SCAN", "program": "dft", "known_error": "In our tests of r²SCAN on 200 measured infrared and Raman lines of 41 crystals, half of the frequencies were within 1.6% and nine in ten within 7%, soft ones worst, but no intensity was compared with a measurement."}, "notes": ["By symmetry, the optical modes are A1g + Eg, seen in Raman spectra alone; and 2A2u + 2Eu, seen in infrared spectra alone.", "Only a few kinds of bond are examined in naming a mode's motion, so it may also stretch others.", "The lines are at their harmonic, transverse frequencies. Stability away from Γ wasn't calculated. Intensities are areas, averaged over directions and for a mole of the formula as it's written. A relative one has the largest as 100, and is null where symmetry forbids the line. Brackets give the direction of the field that is absorbed. Only the main shares of the kinetic energy are given.", "The remaining notes are on the crystal's structure and ground state.", "The gap in r²SCAN+rVV10 is typically 20 to 30% too narrow, by our tests."], "structure": {"cell": {"a": 4.046, "c": 22.828}, "sites": [["Rb", "3a", 0, 0, 0], ["Y", "3b", 0, 0, 0.5], ["S", "6c", 0, 0, 0.2313]], "relaxed_in": "r²SCAN+rVV10", "starting_structure": "a measured one from the Crystallography Open Database"}, "values": {"infrared_active_lines": 4, "strongest_line_cm-1": 195, "its_intensity_km_per_mol": 1221, "total_intensity_km_per_mol": 1511, "highest_polar_longitudinal_frequency_cm-1": 318, "lines": [{"frequency_cm-1": 81, "symmetry": "Eu (⊥ c)", "relative_intensity": 0, "raman_active": false, "kinetic_energy": "Rb 63%, Y 30%"}, {"frequency_cm-1": 133, "symmetry": "A2u (∥ c)", "relative_intensity": 6, "raman_active": false, "kinetic_energy": "Rb 64%, S 19%, Y 18%"}, {"frequency_cm-1": 195, "symmetry": "Eu (⊥ c)", "relative_intensity": 100, "raman_active": false, "kinetic_energy": "S 66%, Y 33%", "motion": "stretches Y–S"}, {"frequency_cm-1": 213, "symmetry": "Eg", "relative_intensity": null, "raman_active": true, "kinetic_energy": "S 100%"}, {"frequency_cm-1": 268, "symmetry": "A2u (∥ c)", "relative_intensity": 18, "raman_active": false, "kinetic_energy": "S 55%, Y 45%", "motion": "stretches Y–S"}, {"frequency_cm-1": 277, "symmetry": "A1g", "relative_intensity": null, "raman_active": true, "kinetic_energy": "S 100%"}]}, "ground_state": {"method": "r²SCAN+rVV10", "program": "dft", "energy_above_hull_meV_per_atom": 0, "magnetic_order": "none"}, "notes_on_the_results": {"notes": ["The Born charges, as means over directions and each element's atoms, are 1.29 for Rb, 3.41 for Y and −2.35 for S. A line's dipole needn't follow from the mean Born charges, since their principal values run from 1.03 to 1.81 for Rb and from 1.92 to 4.16 for Y."]}, "run_times": {"this_property": ["r²SCAN+rVV10 finite-difference Γ-point phonons with their ground state (4 atoms, 100 k-points): 16 s on 4 vCPUs (AMD EPYC).", "r²SCAN DFPT permittivity and Born charges with their ground state (4 atoms, 100 k-points, further k-points of its own for the field's response): 15 s on 4 vCPUs (AMD EPYC).", "Together these used 2.1 vCPU-minutes."]}}